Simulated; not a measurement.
{"formula": "MgZnSi2P4", "space_group": "I-4", "property": "Raman spectrum", "method": {"name": "harmonic modes at Γ, from force constants, Born charges and Raman tensors by perturbation theory in r²SCAN, with Placzek's formula for a powder's areas at 532 nm and 300 K, off resonance", "program": "The DFT code, with our own scripts for the modes, their symmetries and their areas", "known_error": "In our tests on 40 insulators, half of 110 measured Raman lines were met within 1.4%, and nine in ten within 7%; the line of largest area was the one that is measured strongest in 8 of 10 crystals (whose spectra we took from memory), and no efficiency was set against a measured one."}, "notes": ["Strongest means of largest area. Widths aren't calculated, and a narrow line may stand taller.", "Only a few kinds of bond are examined in naming a mode's motion, so it may also stretch others.", "Stability away from Γ wasn't calculated.", "The remaining notes are on the crystal's structure and ground state.", "The gap in r²SCAN is typically 20 to 30% too narrow, by our tests."], "caution": "Some of these results are doubtful; see the notes after them.", "values": {"lines_allowed_by_symmetry": 15, "strongest_line_cm-1": 195, "strongest_line_percent_of_area": 38, "strongest_line_efficiency_1e-9_per_cm_per_sr": 520, "total_efficiency_1e-9_per_cm_per_sr": 1400, "lines": [{"frequency_cm-1": 114, "symmetry": "E", "area_percent_of_strongest": 25, "kinetic_energy_and_motion": "Zn 41%, P 34%, Mg 18%"}, {"frequency_cm-1": 134, "symmetry": "B", "area_percent_of_strongest": 15, "kinetic_energy_and_motion": "Zn 63%, Si 18%, P 16%"}, {"frequency_cm-1": 178, "symmetry": "B", "area_percent_of_strongest": 22, "kinetic_energy_and_motion": "Mg 48%, P 32%, Si 20%"}, {"frequency_cm-1": 195, "symmetry": "E", "area_percent_of_strongest": 100, "kinetic_energy_and_motion": "P 42%, Si 31%"}, {"frequency_cm-1": 268, "symmetry": "E", "area_percent_of_strongest": 12, "kinetic_energy_and_motion": "P 53%, Si 23%, Zn 20%; stretches Zn–P"}, {"frequency_cm-1": 305, "symmetry": "A", "area_percent_of_strongest": 26, "kinetic_energy_and_motion": "P 100%"}, {"frequency_cm-1": 319, "symmetry": "B", "area_percent_of_strongest": 24, "kinetic_energy_and_motion": "P 71%, Si 16%; stretches Zn–P"}, {"frequency_cm-1": 328, "symmetry": "A", "area_percent_of_strongest": 10, "kinetic_energy_and_motion": "P 100%"}, {"frequency_cm-1": 362, "symmetry": "E", "area_percent_of_strongest": 8, "kinetic_energy_and_motion": "Mg 54%, P 39%"}, {"frequency_cm-1": 382, "symmetry": "A", "area_percent_of_strongest": 7, "kinetic_energy_and_motion": "P 100%; stretches Si–P"}, {"frequency_cm-1": 385, "symmetry": "B", "area_percent_of_strongest": 5, "kinetic_energy_and_motion": "P 45%, Mg 40%, Si 16%"}, {"frequency_cm-1": 449, "symmetry": "B", "area_percent_of_strongest": 6, "kinetic_energy_and_motion": "Si 62%, P 38%; stretches Si–P"}, {"frequency_cm-1": 453, "symmetry": "E", "area_percent_of_strongest": "<1", "kinetic_energy_and_motion": "Si 57%, P 42%; stretches Si–P"}, {"frequency_cm-1": 481, "symmetry": "B", "area_percent_of_strongest": 1, "kinetic_energy_and_motion": "P 53%, Si 47%; stretches Si–P"}, {"frequency_cm-1": 481, "symmetry": "E", "area_percent_of_strongest": 2, "kinetic_energy_and_motion": "Si 55%, P 44%; stretches Si–P"}], "optical_modes_by_where_symmetry_allows_them": {"Raman": "3A", "Raman and infrared": "6B + 6E"}, "mean_electronic_permittivity": 8.62}, "structure": {"cell": {"a": 5.525, "c": 10.435}, "sites": [["Mg", "2a", 0, 0, 0], ["Zn", "2c", 0, 0.5, 0.25], ["Si", "2b", 0, 0, 0.5], ["Si", "2d", 0, 0.5, 0.75], ["P", "8g", 0.2201, 0.2413, 0.6289]], "relaxed_in": "r²SCAN", "starting_structure": "a calculated one from the Open Quantum Materials Database"}, "ground_state": {"method": "r²SCAN", "program": "dft", "energy_above_hull_meV_per_atom": 16, "magnetic_order": "none"}, "notes_on_the_results": {"notes": ["With a least direct gap of only 1.60 eV in r²SCAN, the Raman strengths are rough, and in our test a gap of 1.2 eV gave ZnO the wrong strongest line. They grow fast as a gap narrows, so any error in the gap shows in them, and a laser of 2.33 eV that is near the real gap, or above it, gives other strengths, by resonance.", "Polar modes are given at their transverse frequencies, with only the Raman area that is scattered within about 15 cm⁻¹ of those. Their longitudinal and oblique waves scatter at other frequencies, up to 512 cm⁻¹, and are left out of the lines, the total and the shares."]}, "run_times": {"this_property": ["r²SCAN DFPT Γ-point phonons, permittivity and Born charges with their ground state (8 atoms, 5×5×5 k-mesh, further k-points of its own for the field's response): 31 s on 16 vCPUs (AMD EPYC).", "r²SCAN DFPT Raman tensors and χ⁽²⁾ with their ground state (8 atoms, 4×4×4 k-mesh, 8×8×8 k-mesh for the density and further k-points of its own for the field's response): 3.2 min on 16 vCPUs (AMD EPYC).", "Together these used 60 vCPU-minutes."]}}